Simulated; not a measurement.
{"formula": "Gd3Ga5O12", "space_group": "Ia-3d", "property": "the elastic constants, and the bulk, shear and Young's moduli", "method": {"name": "small strains, starting from the crystal as relaxed in RPBE", "program": "our DFT code", "run_in": "RPBE", "as_run": ["Our DFT code strained the relaxed crystal, in RPBE."], "in_general": "The cell is strained slightly along each independent direction, its atoms are relaxed, and the elastic constants are read from the stresses, in the ground state's own method and magnetic order. The moduli are Hill's means for a dense polycrystal at 0 K. They say how a perfect crystal gives at first, and nothing of when it yields or breaks. Our DFT code, VASP or ABINIT gives the forces and stresses, and our own scripts fit the constants to them. Outside our DFT code they also relax the atoms, and they correct VASP's stress for its cutoff."}, "notes": ["Our DFT code strained the relaxed crystal, in RPBE."], "structure": {"cell": {"a": 12.629}, "sites": [["Gd", "24c", 0.125, 0, 0.25], ["Ga", "16a", 0, 0, 0], ["Ga", "24d", 0.375, 0, 0.25], ["O", "96h", 0.0275, 0.0535, 0.6501]], "relaxed_in": "RPBE", "starting_structure": "a measured one from the Crystallography Open Database"}, "values": {"bulk_modulus_in_GPa": 137, "shear_modulus_in_GPa": 73, "Young's_modulus_in_GPa": 185}, "notes_on_the_results": {"notes": ["Elastic constants in GPa (atoms relaxed under strains of about 1%, averaged over magnetic domains): C₁₁ = 226, C₁₂ = 93.3, C₄₄ = 77.2.", "A polycrystal, by Hill's mean: bulk modulus 137 GPa, shear modulus 72.6 GPa, Young's modulus 185 GPa, Poisson's ratio 0.28."]}, "run_times": {"this_calculation": ["Our DFT code, RPBE relaxation in a fixed cell for the elastic constants, 5 runs (80 atoms, 3×3×3 k-mesh, spin-polarised): from 3.8 min (3 steps) to 34 min (6 steps) on 16 vCPUs, summing to 92 min."]}}